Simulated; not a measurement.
{"property": "migration barrier, by several methods", "host": "SrTiO3", "host_structure": "tetragonal", "defect": "interstitial N", "charge": -1, "unpaired_electrons": 0, "definition": "The highest point of the lowest path that was found on which the guest can travel without end in at least one direction, counted from the defect's lowest form (a form is a relaxed local minimum), at a fixed charge and spin. As for diffusion in equilibrium, the path needn't pass through that form, though a guest that starts there has to get out of it first. The guest may take a host atom's site while that atom stays beside it (within 3.3 Å for the lowest form, unless the path has a lower one, and about 4.7 Å on the way, or 0.3 Å more in the larger cell). It leaves out the energy to form the defect, and any trapping at others. That path is r²SCAN's, for travel in all three dimensions, to within about 0.05 eV. A rough first look in r²SCAN tried the charges +3, +1, −1 and −3, and set aside −3, for which it had no lowest form that held its carriers. This one was taken as the lowest of the rest over part of the gap. It needn't be the stable one at a given Fermi level.", "in_every_method": "The structures are r²SCAN's, in fixed supercells on the host's r²SCAN lattice, and the other methods' values are at those. A method shares the doubts of those that it builds on. There is no zero-point, thermal or spin–orbit term, and the two functionals have no added dispersion term. The values are for supercells with no spin polarisation, and a state with opposite moments on two parts of the defect can be lower. A charged cell has a uniform background, and no correction, which would nearly cancel in a barrier.", "check_against_measurements": "The only measured barriers of interstitials in oxides were of H, Li and He in TiO₂, SnO₂ and In₂O₃. The methods agreed far better with each other than with those. The search can miss a lower form or path, which no later method would mend, and a measured barrier can include trapping or be along a harder direction.", "methods": [{"method": "r²SCAN", "program": "dft", "how": "Plane-wave PAW DFT, on the host's r²SCAN lattice, with the supercell fixed and all atoms free. Forms were relaxed from many starts and joined by climbing-image elastic bands, in r²SCAN at 420 eV, in 80 sites with one mean-value k-point. The search then went on from its low forms and hops in 270 sites with one mean-value k-point. In all it took 148 relaxations and 88 bands in r²SCAN. r²SCAN's barrier is from single points on the deciding structures, at 520 eV with 2×2×2 k-points. Those runs were made earlier, and aren't among the times below.", "known_error": "It missed 5 measured barriers in oxides by 0.42 eV on average (at worst 1.16 too low).", "barrier_eV": 1.26}, {"method": "HSE06", "program": "dft", "how": "r²SCAN's value, plus the change from r²SCAN to HSE06 in self-consistent single points, in 80 sites at 520 eV with one mean-value k-point.", "known_error": "It missed 5 measured barriers in oxides by 0.44 eV on average (at worst 1.17 too low).", "barrier_eV": 1.35}, {"method": "RPA+ on r²SCAN's orbitals", "program": "dft", "how": "r²SCAN's value, plus the change from r²SCAN to exact exchange with random-phase correlation and a local short-range correction, evaluated once on r²SCAN's orbitals. That is for the whole cell of 80 sites at 500 eV, without the cores' correlation, at the one k-point (½, ½, 0).", "known_error": "It missed 5 measured barriers in oxides by 0.47 eV on average (at worst 1.16 too low). Another k-point moved its change by up to 0.24 eV in a test with a small gap, and by 0.03 or less in four others.", "barrier_eV": 1.15, "each_run_with_its_scf": ["14.8 minutes on 32 vCPUs, with 20 GiB", "16.5 minutes on 32 vCPUs, with 20 GiB"]}, {"method": "RPA+ on HSE06's orbitals", "program": "dft", "how": "HSE06's value, plus the change from HSE06 to exact exchange with random-phase correlation and a local short-range correction, evaluated once on HSE06's orbitals. That is for the whole cell of 80 sites at 500 eV, without the cores' correlation, at the one k-point (½, ½, 0).", "known_error": "It missed 5 measured barriers in oxides by 0.47 eV on average (at worst 1.16 too low). Other k-points moved its change by up to 0.05 eV in five hops in Si and Ge.", "barrier_eV": 1.2, "each_run_with_its_scf": ["20.9 minutes on 32 vCPUs, with 28 GiB", "17.2 minutes on 32 vCPUs, with 28 GiB"]}, {"method": "CCSD(T) embedded in RPA+", "program": "dft", "how": "The value in RPA+ on HSE06's orbitals, plus the change when coupled cluster with singles, doubles and perturbative triples replaces it for 38 electrons on and around 1 N, 2 O and 2 Ti, in the same cell and at the same k-point. It keeps about 8 to 11 virtual natural orbitals for each occupied one, with an MP2 correction for more. The rest of the crystal stays in RPA+.", "known_error": "It missed 5 measured barriers in oxides by 0.46 eV on average (at worst 1.13 too low). A larger region or more virtual orbitals moved it by up to 0.03 eV in five simple closed-shell hops.", "barrier_eV": 1.16, "each_run_with_its_scf_and_rpa": ["35.3 minutes on 32 vCPUs, with 29 GiB", "36.6 minutes on 32 vCPUs, with 28 GiB"]}], "warnings_in_those_runs": {"correlation_precision": "With these settings, the correlated method runs partly below double precision."}, "structures": {"about": "r²SCAN's places in the smaller cell, in Å, of the atoms near the change, at the minimum and then at the saddle, where like atoms are paired by nearness. The saddle needn't lie beside the minimum, so the arrows needn't show a single hop, and an atom's periodic image may be nearer to the guest than the place that is shown. A star marks CCSD(T)'s region.", "unit_cell_ang": [[5.518, 0.0, 0.0], [0.0, 5.518, 0.0], [0.0, 0.0, 7.827]], "supercell_ang": [[-11.036, 0.0, 0.0], [0.0, 11.036, 0.0], [5.518, -5.518, -7.827]], "atoms": ["N* 0.00 0.00 0.00 → -0.89 -0.04 1.17", "O* -1.01 1.00 -0.01 → -0.39 0.57 -0.49", "Ti* -1.73 -0.93 -0.03 → -1.78 -0.95 -0.08", "O* -1.84 -1.03 1.88 → -1.99 -1.28 1.98", "Ti* 0.94 1.75 -0.03 → 0.98 1.83 -0.03", "Sr -1.84 1.85 2.09 → -1.87 2.01 1.96", "Sr 1.04 -1.01 2.03 → 1.15 -1.02 1.97", "Sr -1.82 1.85 -2.14 → -1.81 1.84 -2.05", "O -3.37 0.24 -0.05 → -3.31 0.30 -0.10", "O -0.24 3.37 -0.10 → -0.29 3.27 -0.10", "O 0.89 1.71 -2.03 → 1.12 1.81 -2.05", "Sr 1.02 -0.99 -2.07 → 0.99 -0.93 -2.01", "O 2.48 0.47 -0.06 → 2.29 0.31 -0.01", "O -0.47 -2.48 -0.11 → -0.32 -2.33 -0.21", "O -1.76 -0.87 -2.03 → -1.85 -0.98 -2.09", "O 0.98 1.86 1.89 → 0.99 1.85 1.87", "O -0.39 0.37 3.78 → -0.26 0.29 3.87", "O -3.07 3.06 -0.17 → -3.06 3.08 -0.09", "Ti -1.76 -0.95 3.89 → -1.78 -0.91 3.86"]}, "run_times": ["r²SCAN single point, in the DFT code, 2 runs (81 atoms): 9 s each on 16 vCPUs (AMD EPYC).", "HSE06 single point, in the DFT code, 2 runs (81 atoms): 40 to 58 s each on 16 vCPUs (AMD EPYC).", "RPA+ single point on r²SCAN's orbitals, in the DFT code, 2 runs (81 atoms): 889 to 990 s each on 32 vCPUs (AMD EPYC).", "RPA+ single point on HSE06's orbitals, in the DFT code, 2 runs (81 atoms): 1,031 to 1,254 s each on 32 vCPUs (AMD EPYC).", "CCSD(T) within RPA+ single point on HSE06's orbitals, in the DFT code, 2 runs (81 atoms): 2,118 to 2,200 s each on 32 vCPUs (AMD EPYC)."]}